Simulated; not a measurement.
{"formula": "MgTi3V5O16", "space_group": "P1", "property": "surface energy and work function", "of": {"face": "(0 1 0)", "terminations": ["half a plane of O, with O at 0.24 Å beneath it as cut", "half a plane of O, with O at 0.23 Å beneath it as cut"]}, "method": {"name": "r²SCAN on a slab", "program": "dft", "known_error": "In our r²SCAN tests on four faces of Fe and Ni, work functions were 0.25 to 1.0 eV too low, and Fe's mean surface energy matched measurement; other magnets' are untested."}, "notes": ["The slab was started in the crystal's magnetic order, and no other was tried at the face.", "The surface stress is rough: in our test on one face of a metal, it went from 0.8 to 1.9 N/m with the mesh and the thickness.", "The moments are sizes, for each element's outermost atoms, however deep those lie. Each is within a sphere whose radius is about 0.4 of its atom's shortest bond, so a change in that bond at the face changes the value by that alone.", "The cut leaves half of one plane on each side, and a face that ends in a whole plane can have very different values.", "The cut breaks 5.7 Ti–O (1.92 to 1.97 Å), 5.7 V–O (1.93 to 1.97 Å) and 1.9 Mg–O (1.95 Å) bonds per nm², for the two new faces together.", "The slab's two sides differ, so its energy and stress are their means, and any pair of numbers is in the order of the terminations.", "In r²SCAN+U (U = 1.4 eV on Ti and 1 eV on V) the crystal has a gap of 0.44 eV. Here it's relaxed and cut without the U, which our slabs keep only for closed shells, or for magnets with a clear gap. The slab's d or f electrons may still have settled in other orbitals than the crystal's, which isn't checked directly.", "The slab's atoms weren't shaken in DFT, so any distortion that orders the orbitals at the face may have been missed. In our tests with a U on six faces whose ions have a choice of orbitals, shaking lowered two surface energies, by 12 and 23%.", "The slab is bare and stoichiometric. A learned potential (PET-OMat) chose its cut and starting positions, from which r²SCAN relaxed it, with its middle held. A reconstruction may have been missed, and no other thickness was tried.", "The remaining notes are on the crystal's structure and ground state.", "Without a U, r²SCAN can turn an insulating oxide or halide with moments into a metal.", "r²SCAN can give a metal moments that are too large, or that the real one lacks, and can choose the wrong order."], "caution": "The crystal's structure or ground state is in some doubt; see the notes after the results.", "values": {"mean_surface_energy_J_per_m2": 0.97, "work_function_eV": [4.63, 5.07], "mean_tensile_surface_stress_averaged_over_directions_N_per_m": 0.8, "outer_atoms_move_out_from_slab_middle_A": [{"O": 0.06}, {"O": 0.16}], "moment_within_spheres_of_topmost_atoms_μB": [{"V": 0.77}, {"V": 1.23}], "their_moment_within_spheres_in_the_crystal_μB": [{"V": 0.95}, {"V": 1.31}]}, "structure": {"cell": {"a": 5.853, "b": 5.844, "c": 9.04, "alpha": 89.39, "beta": 88.79, "gamma": 60.78}, "sites": [["Mg", "1a", -0.0009, -0.0037, -0.0072], ["Ti", "1a", 0.5046, -0.0052, 0.8119], ["Ti", "1a", 0.8631, 0.7948, 0.3381], ["Ti", "1a", 1.0037, 0.5052, 0.8124], ["V", "1a", 0.0191, 1.0102, 0.5906], ["V", "1a", 0.3348, 0.3258, 0.1046], ["V", "1a", 0.3474, 0.8248, 0.3138], ["V", "1a", 0.5061, 0.4955, 0.8126], ["V", "1a", 0.8166, 0.3218, 0.325], ["O", "1a", 0, 0.9842, 0.209], ["O", "1a", 0.0096, 0.4721, 0.2189], ["O", "1a", 0.148, 0.1304, 0.4505], ["O", "1a", 0.1513, 0.7008, 0.4489], ["O", "1a", 0.1928, 0.1822, 0.9512], ["O", "1a", 0.187, 0.6217, 0.9498], ["O", "1a", 0.3245, 0.8382, 0.7154], ["O", "1a", 0.3391, 0.3233, 0.7085], ["O", "1a", 0.4983, 0.4816, 0.2153], ["O", "1a", 0.4805, 0.9973, 0.2146], ["O", "1a", 0.6258, 0.1856, 0.9502], ["O", "1a", 0.6645, 0.654, 0.4262], ["O", "1a", 0.6735, 0.6661, 0.9209], ["O", "1a", 0.7199, 0.135, 0.4492], ["O", "1a", 0.8552, 0.3117, 0.7166], ["O", "1a", 0.8473, 0.8375, 0.7116]], "relaxed_in": "r²SCAN", "starting_structure": "a calculated one from the Alexandria database", "slab": {"atoms": 75, "thickness_A": 15.3, "surface_cell": {"a": 5.85, "b": 9.04, "gamma": 91.2}}}, "ground_state": {"method": "r²SCAN", "program": "dft", "energy_above_hull_meV_per_atom": 79, "magnetic_order": "ferromagnetic", "kind_of_order_is_decided_in_this_method": false}, "notes_on_the_results": {"notes": ["The remaining notes are on the crystal's structure and ground state.", "The magnetic order is undecided, since the lowest states are too close to rank with confidence."]}, "run_times": {"this_property": ["The learned potential PET-OMat, first guess at the structure, which DFT may not use (25 atoms): 12 s on 4 vCPUs (AMD EPYC).", "The learned potential PET-OMat, screening and relaxations of candidate slabs, 4 runs: from 2.2 min (at most 96 atoms, 1 face) to 9.9 min (at most 96 atoms, 12 faces) on 16 vCPUs (AMD EPYC), summing to 21 min.", "r²SCAN relaxation in a fixed cell, 3 runs (spin-polarised, cell with vacuum): from 12 min (50 atoms, 49 k-points, 10 steps) to 17 min (75 atoms, 28 k-points, 12 steps) on 16 vCPUs (Intel Xeon), summing to 42 min.", "r²SCAN single point, 6 runs (spin-polarised): from 5.4 min (25 atoms, 780 k-points) to 14 min (75 atoms, 60 k-points, cell with vacuum) on 16 vCPUs, summing to 55 min.", "Together these used 31 vCPU-hours.", "These runs were for 3 cuts of its faces together."]}}